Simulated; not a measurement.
{"formula": "CuGePS", "space_group": "R3m", "property": "point defect", "of": {"defect": "Al on Ge's site"}, "method": {"name": "r²SCAN supercell at one k-point, searched from several starting structures in PBEsol, corrected for its size, and set against HSE06's band edges", "program": "VASP 6.6.1, with our DFT code for the band edges and the permittivity, and pydefect 0.10.1 for the correction", "known_error": "Twenty-four acceptors' levels were 0.26 eV from measured ones on average, and mostly too deep; formation energies were 0.5 eV off for Schottky and Frenkel pairs, nearly all in halides, and a like calculation of neutral oxygen vacancies was 0.8 eV off; those tests had no host whose gap r²SCAN closes."}, "notes": ["The remaining notes are on the crystal's structure and ground state.", "r²SCAN puts Cu's and Ag's filled d levels too high, so such a compound's gap is typically 0.6 to 1.1 eV too narrow, and can close."], "caution": "Some of these results are doubtful; see the notes after them.", "values": {"host_band_gap_eV": 0.64, "stable_charges": [0, -1], "transition_levels": [{"charges": "0/-1", "above_valence_band_eV": 0.05, "below_conduction_band_eV": 0.59, "kind": "shallow acceptor"}], "formation_energy_with_fermi_level_at_valence_band_top_eV": {"0": 0.99, "-1": 1.03}, "formation_energy_with_fermi_level_in_mid_gap_eV": 0.71, "growth_for_these_energies": {"favours_the_defect": "most", "chemical_potentials_from_elements_at_0_K_eV": {"Al": -2.17, "Ge": -0.06}, "in_equilibrium_with": ["solid CuGe₂P₃ from Alexandria", "solid Cu₂P from Alexandria", "solid CuP₂ from the Materials Project", "solid CuAlS₂ from the Materials Project"]}}, "structure": {"cell": {"a": 3.747, "c": 18.463}, "sites": [["Cu", "3a", 0, 0, 0], ["Ge", "3a", 0, 0, 0.4928], ["P", "3a", 0, 0, 0.8798], ["S", "3a", 0, 0, 0.3731]], "relaxed_in": "r²SCAN", "starting_structure": "a calculated one, made by putting other elements into a structure from the Materials Project or the Crystallography Open Database and relaxing it with the learned potential PET-OMat"}, "ground_state": {"method": "r²SCAN", "program": "our DFT code", "energy_above_hull_meV_per_atom": 0, "magnetic_order": "none"}, "notes_on_the_results": {"notes": ["Charges from +1 to −1 were calculated, in a supercell of 48 atoms whose images lie 9.9 Å apart. There, at one mean-value k-point, away from Γ, VASP relaxed six defect structures with PBEsol, and then, with r²SCAN, the best at each charge that the defect held. A relaxation stops, often at its first step in the second functional, once it is predicted to gain under 4 meV more in the first or 8 meV in the second, and that gain is counted. One that runs out of steps may have up to 50 meV left. The size correction (after Kumagai and Oba) uses a static permittivity of 11.7 to 13.2 by axis, from our DFT code's perturbation theory with r²SCAN. That functional gives this crystal next to no gap, so the permittivity is a rough one, from a coarse k-mesh that avoids the points of high symmetry.", "Aligned by the mean electrostatic potential, HSE06's valence-band top lies 0.53 eV below r²SCAN's, and its conduction-band bottom 0.06 eV above r²SCAN's, whose gap is 0.06 eV with the supercell's settings. Unless it is said below, a deep level stays put while those edges move, so its depth changes by that edge's shift.", "The level (0/−1) is shallow: no deeper state of its hole was found by a search that began in PBEsol, and a hydrogen-like model with a calculated band mass of 0.52 free-electron masses binds it by roughly 0.048 eV.", "At a charge of −1, it has 1 S at 2.18 Å and 3 P at 2.39 Å, where Ge had 1 S at 2.21 Å and 3 P at 2.38 Å.", "With so narrow a gap in r²SCAN the bands are far from parabolic, so the band mass is rough, and so is a shallow level's depth. Only the nearest neighbours are listed, so longer bonds may be left out."]}, "run_times": {"this_property": ["Our DFT code, r²SCAN single point, 2 runs (4 atoms): 5 s (108 k-points) and 19 s (2,916 k-points) on 4 vCPUs (AMD EPYC).", "Our DFT code, HSE06 single point with band energies, 2 runs (4 atoms, 196 k-points): 21 s (bands at 1 k-point) and 25 s (bands at 3 k-points) on 16 vCPUs (AMD EPYC).", "Our DFT code, HSE06 single point (4 atoms, 196 k-points): 13 s on 16 vCPUs (AMD EPYC).", "Our DFT code, r²SCAN single point with band energies (4 atoms, 256 k-points, bands at 4 k-points): 6 s on 4 vCPUs (AMD EPYC).", "Our DFT code, r²SCAN DFPT permittivity and Born charges with their ground state (4 atoms, 108 k-points): 81 s on 4 vCPUs (AMD EPYC).", "Our DFT code, r²SCAN DFPT Γ-point phonons with their ground state (4 atoms, 108 k-points): 3.5 min on 4 vCPUs (AMD EPYC).", "pydefect, finite-size charge corrections, 5 runs: 2 to 3 s each on 4 vCPUs, summing to 11 s.", "Its runs, timed or not, include those on the perfect crystal, and any on an element, but not those behind its hull of competing phases."]}}